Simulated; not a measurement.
{"formula": "MgSiO3", "space_group": "Pbcn", "property": "band gap", "method": {"name": "HSE06, without phonons or spin–orbit coupling, but for the values that name the coupling", "program": "dft"}, "notes": ["The remaining notes are on the crystal's structure and ground state.", "A real form can lie above another if it is made at high pressure or temperature. DFT can also misrank two forms, as r²SCAN puts rutile above anatase, and hcp Co above bcc."], "structure": {"cell": {"a": 9.263, "b": 8.725, "c": 5.318}, "sites": [["Mg", "4c", 0, 0.0962, 0.25], ["Mg", "4c", 0, 0.7371, 0.25], ["Si", "8d", 0.2078, 0.4088, 0.0663], ["O", "8d", 0.1181, 0.0939, 0.5783], ["O", "8d", 0.123, 0.2502, 0.0696], ["O", "8d", 0.1505, 0.4753, 0.79]], "relaxed_in": "r²SCAN", "starting_structure": "a calculated one from the Materials Project"}, "values": {"band_gap_eV": 6.63, "gap_type": "direct", "valence_top_at": "Γ", "conduction_bottom_at": "Γ", "least_direct_gap_eV": 6.63, "band_gap_with_spin_orbit_eV": 6.63}, "measured": ["Measured on MgSiO3 (enstatite, Pbca): band gap 8.8 eV (300 K, normal-incidence specular reflectance)."], "ground_state": {"method": "r²SCAN", "program": "dft", "energy_above_hull_meV_per_atom": 6, "band_gap_eV": 5.55, "magnetic_order": "none"}, "notes_on_the_results": {"notes": ["Spin–orbit coupling doesn't change the gap in r²SCAN on this structure, and so is taken not to change HSE06's.", "The remaining notes are on the crystal's structure and ground state.", "The crystal's relaxation began in space group Pna2_1 with 40 atoms in the primitive cell, and ended within 0.03 Å of the higher symmetry of space group Pbcn.", "The crystal lies 6 meV per atom above another structure of this formula, a measured one (COD 1548551) in space group P2_1/c."], "on_the_method": {"known_error": "In our tests on 19 crystals other than halides to which it gave over 6 eV, HSE06 missed the measured gap, mostly an edge of absorption, by 0.65 eV on average, and was usually too narrow."}}, "run_times": {"this_property": ["HSE06 single point with band energies (40 atoms, 18 k-points, bands at 6 k-points): 21 s on 16 vCPUs (AMD EPYC).", "r²SCAN+SOC single point with band energies (40 atoms, 24 k-points, with a search for the band edges over many further k-points): 41 s on 16 vCPUs (AMD EPYC).", "Together these used 17 vCPU-minutes.", "Of these, the runs added for a study of the band edges with spin–orbit coupling (methods run: r²SCAN+SOC) used 11 vCPU-minutes.", "A calculation may also rest on runs that weren't added for it."]}}